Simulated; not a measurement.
{"formula": "RbNaZn2P2", "space_group": "P-3m1", "property": "self-trapping of a carrier as a small polaron", "of": {"carrier": "hole"}, "method": {"name": "r²SCAN supercell at one k-point, searched from several distortions in PBEsol, with the carrier's self-interaction avoided by taking its energy from an orbital of the distorted, neutral cell and its forces from a run with a twentieth of it", "program": "VASP 6.6.1, with our DFT code for the permittivities", "known_error": "In 34 cases in oxides and halides, of which only three were free holes, it agreed with measurement on whether a carrier traps itself."}, "notes": ["A starting distortion around a single atom was calculated for P and Zn, and for no other element. The valence-band top is mixed with Zn's 3d levels, which r²SCAN puts too high. That favours a free hole, so a hole that would trap itself may have been missed.", "The remaining notes are on the crystal's structure and ground state.", "The gap in r²SCAN is typically 20 to 30% too narrow, by our tests."], "values": {"trapping_energy_eV": 0.0}, "structure": {"cell": {"a": 4.046, "c": 9.678}, "sites": [["Rb", "1a", 0, 0, 0], ["Na", "1b", 0, 0, 0.5], ["Zn", "2d", "1/3", "2/3", 0.2854], ["P", "2d", "1/3", "2/3", 0.7206]], "relaxed_in": "r²SCAN", "starting_structure": "a calculated one from the Open Quantum Materials Database"}, "ground_state": {"method": "r²SCAN", "program": "our DFT code", "energy_above_hull_meV_per_atom": 0, "magnetic_order": "none"}, "notes_on_the_results": {"notes": ["The supercell has 54 atoms, and its images lie 11.9 Å apart. In that cell, at one mean-value k-point, away from Γ, VASP relaxed two starting distortions with PBEsol, in which none bound the hole, and then the likeliest of them with r²SCAN. In r²SCAN, at that k-point, the undistorted cell's highest filled orbital is 61% on P and 38% on Zn, counting only what lies within spheres about the atoms.", "No self-trapped hole was found. From the likeliest starting structure it spread too far to count as localised in both functionals, even when the forces that it exerts on the atoms were artificially increased. So the trapping energy is given as 0. A large polaron, wider than the cell, isn't ruled out."]}, "run_times": {"this_property": ["Our DFT code, r²SCAN single point (6 atoms, 72 k-points): 6 s on 4 vCPUs (Intel Xeon).", "Our DFT code, r²SCAN DFPT Γ-point phonons, permittivity and Born charges with their ground state (6 atoms, 243 k-points, 576-point k-mesh for the density and further k-points of its own for the field's response): 56 s on 16 vCPUs (Intel Xeon).", "pydefect, finite-size charge corrections: 2 s on 4 vCPUs (AMD EPYC)."]}}